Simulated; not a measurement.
{"formula": "LaY2Ni", "space_group": "Cmcm", "property": "Bader charges", "method": {"name": "r²SCAN, with Bader's analysis of the density", "program": "our DFT code", "known_error": "In our tests on over 100 crystals, our DFT code's and VASP's mean charges of an element differed by 0.01 e in the median, and by about 0.3 e at most, in perchlorates, where our DFT code's match a calculation with all the electrons."}, "notes": ["A Bader charge is not an oxidation state: in a salt it's usually smaller, and in an alloy it also counts how the atoms share the space.", "Our own script averages the atoms' charges, and gives any maximum of the density on a bond between two like atoms of a non-metal or metalloid to those atoms.", "Electrons between the atoms, as in an electride, count as an atom's unless the density has a maximum there."], "caution": "The crystal's structure or ground state is in some doubt; see the notes after the results.", "values": {"mean_charges_e": {"La": 0.5, "Y": 0.87, "Ni": -2.25}, "mean_basin_volumes_Å3": {"La": 32.4, "Y": 25.2, "Ni": 30.5}}, "structure": {"cell": {"a": 3.682, "b": 12.539, "c": 9.82}, "sites": [["La", "4c", 0, 0.0857, 0.25], ["Y", "8f", 0, 0.3571, 0.0729], ["Ni", "4c", 0, 0.7599, 0.25]], "relaxed_in": "r²SCAN", "starting_structure": "a calculated one from the Alexandria database"}, "ground_state": {"method": "r²SCAN", "program": "our DFT code", "energy_above_hull_meV_per_atom": 38, "magnetic_order": "ferromagnetic", "kind_of_order_is_decided_in_this_method": false}, "notes_on_the_results": {"notes": ["The remaining notes are on the crystal's structure and ground state.", "Another structure of this formula, one from Alexandria in space group Pnma, lies 31 meV per atom below the crystal.", "DFT often gives a metal weak moments that the real one lacks, so this one's may not be real."]}, "run_times": {"this_property": ["Our DFT code, r²SCAN single point with Bader charges (8 atoms, 432 k-points, spin-polarised): 54 s on 16 vCPUs (Intel Xeon)."]}}